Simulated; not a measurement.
{"formula": "Ag2AsPSe4", "space_group": "P1", "property": "Seebeck coefficient against doping and temperature", "of": {"carriers": "holes"}, "method": {"name": "Boltzmann equation at a constant relaxation time, on r²SCAN's bands with spin–orbit coupling and without rVV10", "program": "The DFT code and BoltzTraP2 26.3.1", "known_error": "In our only tests with gaps over 1 eV in r²SCAN, on three oxides and TiCoSb, whose gaps reach 2.2 eV, it fell short of all 14 measured coefficients, typically by a third."}, "notes": ["BoltzTraP2 interpolated the bands from 635 k-points that symmetry leaves distinct, and misses further points near the edges by about 1 meV.", "Each mass is that of one parabolic band with as many holes and the same conductivity or Seebeck coefficient.", "The values without an axis are for grains of all orientations side by side. In so low a symmetry the axes are the conductivity's principal ones, which are found anew at each doping and temperature.", "While one sign of carrier conducts, the coefficient depends on how the relaxation time changes with energy, and not on its length. The second set of values has scattering in proportion to the density of states, which in doped crystals missed measurements by more, nearly always falling short, and sometimes had the wrong sign.", "Doping only moves the Fermi level in the static crystal's bands, which is crude at 10²¹ per cm³. Phonon drag and polarons are left out, and whether the crystal can be so doped or so heated isn't calculated.", "The remaining notes are on the crystal's structure and ground state.", "r²SCAN+rVV10 puts Cu's and Ag's filled d levels too high, so such a compound's gap is typically 0.6 to 1.1 eV too narrow, and can close."], "caution": "Some of these results are doubtful; see the notes after them.", "structure": {"cell": {"a": 5.795, "b": 5.79, "c": 6.183, "alpha": 90.95, "beta": 91.35, "gamma": 99.41}, "sites": [["Ag", "1a", 0, 0, 0], ["Ag", "1a", -0.0169, 1.0108, 0.4965], ["As", "1a", 0.3582, 0.618, 0.8109], ["P", "1a", 0.5884, 0.3524, 0.3123], ["Se", "1a", 0.2408, 0.4038, 0.1378], ["Se", "1a", 0.3958, 0.2453, 0.6279], ["Se", "1a", 0.6195, 0.9776, 0.2375], ["Se", "1a", 0.9596, 0.6384, 0.7433]], "relaxed_in": "r²SCAN+rVV10", "starting_structure": "a calculated one from the Alexandria database"}, "values": {"net_doping_per_cm3": [1e+18, 1e+19, 1e+20, 1e+21], "seebeck_coefficient_microvolt_per_K": {"300 K": [643, 446, 256, 97], "600 K": [735, 537, 340, 153], "900 K": [776, 578, 380, 186]}, "seebeck_coefficient_with_scattering_by_density_of_states_microvolt_per_K": {"300 K": [538, 343, 172, 62], "600 K": [668, 470, 278, 115], "900 K": [727, 531, 335, 152]}, "seebeck_coefficient_by_axis_microvolt_per_K": {"best conducting": {"300 K": [642, 444, 251, 86], "600 K": [724, 526, 328, 142], "900 K": [765, 567, 369, 176]}, "second": {"300 K": [642, 445, 257, 102], "600 K": [740, 542, 345, 157], "900 K": [780, 582, 384, 189]}, "third": {"300 K": [651, 454, 268, 115], "600 K": [756, 557, 361, 172], "900 K": [793, 596, 397, 201]}}, "conductivity_over_relaxation_time_1e18_per_ohm_m_s": {"300 K": [0.024, 0.24, 2.4, 21], "600 K": [0.021, 0.21, 2.1, 19], "900 K": [0.018, 0.18, 1.8, 17]}, "conductivity_over_relaxation_time_by_axis_1e18_per_ohm_m_s": {"best conducting": {"300 K": [0.038, 0.38, 3.8, 31], "600 K": [0.031, 0.31, 3.0, 27], "900 K": [0.025, 0.25, 2.5, 23]}, "second": {"300 K": [0.021, 0.21, 2.0, 19], "600 K": [0.018, 0.18, 1.8, 17], "900 K": [0.016, 0.16, 1.6, 15]}, "third": {"300 K": [0.013, 0.13, 1.3, 13], "600 K": [0.013, 0.13, 1.3, 13], "900 K": [0.012, 0.12, 1.2, 12]}}, "undoped_seebeck_coefficient_microvolt_per_K": {"900 K": -217}, "undoped_seebeck_coefficient_with_scattering_by_density_of_states_microvolt_per_K": {"900 K": -638}, "undoped_seebeck_coefficient_by_axis_microvolt_per_K": {"best conducting": {"900 K": -124}, "second": {"900 K": -376}, "third": {"900 K": -137}}, "undoped_conductivity_over_relaxation_time_1e18_per_ohm_m_s": {"900 K": 0.00066}, "undoped_conductivity_over_relaxation_time_by_axis_1e18_per_ohm_m_s": {"best conducting": {"900 K": 0.00083}, "second": {"900 K": 0.0007}, "third": {"900 K": 0.00044}}, "undoped_carriers_of_each_sign_per_cm3": {"900 K": 1.4e+16}, "fermi_level_below_the_valence_band_top_eV": {"300 K": [-0.12, -0.05, 0.01, 0.11], "600 K": [-0.3, -0.18, -0.06, 0.08], "900 K": [-0.51, -0.34, -0.15, 0.05]}, "conductivity_mass_in_electron_masses": {"300 K": [1.2, 1.2, 1.2, 1.3], "600 K": [1.4, 1.4, 1.4, 1.5], "900 K": [1.6, 1.6, 1.6, 1.7]}, "seebeck_mass_in_electron_masses": {"300 K": [3.2, 3.2, 3.3, 3.5], "600 K": [3.3, 3.3, 3.3, 3.1], "900 K": [3.0, 3.0, 3.0, 2.8]}, "highest_power_factor_over_relaxation_time_1e10_W_per_m_K2_s": {"300 K": 22, "600 K": 45, "900 K": 58}, "doping_at_that_power_factor_per_cm3": {"300 K": 5e+20, "600 K": 8e+20, "900 K": 1e+21}, "seebeck_coefficient_at_that_power_factor_microvolt_per_K": {"300 K": 137, "600 K": 168, "900 K": 186}, "gap_of_these_bands_eV": 1.6}, "ground_state": {"method": "r²SCAN+rVV10", "program": "dft", "energy_above_hull_meV_per_atom": 87, "magnetic_order": "none"}, "notes_on_the_results": {"notes": ["The bands have a gap of 1.60 eV, against a gap of 1.66 eV without spin–orbit coupling.", "Within 0.3 eV of their top, the valence bands have maxima at a point near k = (0.15, −0.24, 0.38) (2 valleys, in one spin–orbit branch), at a point near k = (−0.24, 0.22, 0.37) (2 valleys, in one spin–orbit branch, 0.01 eV lower), at a point near k = (0.14, −0.26, 0.38) (2 valleys, in one spin–orbit branch, 0.02 eV lower), at a point near k = (−0.25, 0.17, 0.37) (2 valleys, in one spin–orbit branch, 0.05 eV lower) and further off at other points. Here k is in the reciprocal axes of the conventional cell. Valleys with a barrier of under 15 meV between them count as one. Where the coupling parts the spins, a valley that is named for a point may lie beside it.", "The undoped values hang on the gap, and the coefficient above all on the assumption that electrons and holes have the same relaxation time. At 900 K they hold only for a perfect crystal, since a real one's defects can outnumber so few carriers. At 900 K the coefficient can be tens of μV/K off, since the sums count no state over 18 kT from the Fermi level. At 300 and 600 K the gap is too wide for the sums to give them.", "The highest power factor is sought among the dopings of 10¹⁷ to 10²¹ per cm³ that give the coefficient the carriers' own sign, and leave the Fermi level within 0.5 eV of the gap. At 900 K it is still rising at one of those limits."]}, "run_times": {"this_property": ["r²SCAN single point (8 atoms, 48 k-points): 15 s on 4 vCPUs (AMD EPYC).", "r²SCAN single point (8 atoms, 200 k-points): 14 s on 16 vCPUs (AMD EPYC).", "r²SCAN single point with band energies (8 atoms, 48 k-points, bands at 190 k-points): 21 s on 16 vCPUs (AMD EPYC).", "r²SCAN single point with band energies, 2 runs (8 atoms, 48 k-points): 18 s (bands at 45 k-points) and 39 s (bands at 93 k-points) on 4 vCPUs (AMD EPYC).", "r²SCAN+SOC single point with band energies, 4 runs (8 atoms, 48 k-points): from 73 s (bands at 101 k-points) to 4.3 min (bands at 265 k-points) on 16 vCPUs (Intel Xeon), summing to 8.6 min.", "BoltzTraP2, band interpolation and Boltzmann transport (8 atoms, 16 bands, 635 irreducible k-points): 12 s on 4 vCPUs (AMD EPYC).", "BoltzTraP2, band interpolation and search for valleys (8 atoms, 16 bands, 635 irreducible k-points): 8 s on 4 vCPUs (AMD EPYC).", "Together these used 2.6 vCPU-hours."]}}